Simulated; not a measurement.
{"formula": "NiPdPtGa", "space_group": "Pmmm", "property": "magnetic ground state among collinear orders", "method": {"name": "r²SCAN", "program": "dft", "known_error": "On metals of V to Ni other than oxides and halides in our tests, it told rightly whether a magnet has a net moment or is an antiferromagnet in 82 of 96, made strong magnets' net moments 14% too large on average, and gave moments to 13 of 22 that have no magnetic order. Its competing phases and elements may have used any of our builds. Put on one zero, their energies agreed within 0.13 meV per atom in nine of ten, but about one magnetic run in fifty ended in another state."}, "notes": ["The moments are spins alone, and a site's is that within a sphere whose radius is about 0.4 of its atom's shortest bond.", "The values with spin–orbit coupling rest on a further run, with no atom moved and the spins started along c. All the others leave it out.", "Moments that are too large can reverse the polarisation's sign, as they do in iron.", "In our tests r²SCAN made most magnetic metals' net moments too large, a few by over half. A weak moment can be several times too large, and even a large one may not be real."], "caution": "Some of these results are doubtful; see the notes after them.", "structure": {"cell": {"a": 3.588, "b": 3.913, "c": 3.887}, "sites": [["Ni", "1a", 0, 0, 0], ["Pd", "1d", 0.5, 0, 0.5], ["Pt", "1f", 0.5, 0.5, 0], ["Ga", "1g", 0, 0.5, 0.5]], "relaxed_in": "r²SCAN", "starting_structure": "a calculated one from the Alexandria database"}, "values": {"magnetic_order": "ferromagnetic", "kind_of_order_is_decided_in_this_method": true, "net_moment_μB_per_formula_unit": 0.88, "magnetisation_T": 0.19, "site_moments_μB": {"Ni": 0.71, "Pd": 0.14, "Pt": 0.14}, "spin_polarisation_at_fermi_level_percent": -62, "with_spin_orbit": {"sizes_of_spin_moments_μB": {"Ni": 0.68}, "net_spin_moment_μB_per_formula_unit": 0.85}, "without_it_on_the_same_k_points": {"sizes_of_spin_moments_μB": {"Ni": 0.71}, "net_spin_moment_μB_per_formula_unit": 0.87}, "list_of_orders": [{"order": "parallel spins", "energy_meV_per_magnetic_atom": 0}, {"order": "spins opposed in half of the Ni–Ni pairs at 3.59 Å, none at 3.89 Å and none at 3.91 Å", "energy_meV_per_magnetic_atom": 15.1}, {"order": "spins opposed in all of the Ni–Ni pairs at 3.59 Å, none at 3.89 Å and none at 3.91 Å", "energy_meV_per_magnetic_atom": 34}, {"order": "spins opposed in none of the Ni–Ni pairs at 3.59 Å, none at 3.89 Å and all at 3.91 Å", "energy_meV_per_magnetic_atom": 37}]}, "ground_state": {"method": "r²SCAN", "program": "dft", "energy_above_hull_meV_per_atom": 59}, "notes_on_the_results": {"notes": ["By their coarse meshes of k-points, the list's energies can be several meV off.", "The polarisation is averaged over about 0.1 eV, and is negative since it favours the minority spin.", "This is the lowest state found from ten collinear starts. The list's distances and energies, per Ni, are from rougher runs with fewer k-points, on the structure relaxed from parallel spins. With the two compared states relaxed and with the full k-points, the best other state of short period (spins opposed in all of the pairs at 3.59 Å, none at 3.89 Å and none at 3.91 Å) lies 33 meV per Ni higher. An order that turns over less often, as with two layers up and two down, or unevenly, as with one spin in four, lies closer to parallel spins, at +13.9 meV per Ni with the full k-points, but isn't counted as the best other state. The list leaves out further states, from +47 up."]}}